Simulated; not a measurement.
{"formula": "TlPb2MnCl8", "space_group": "P2/m", "property": "Bader charges", "method": {"name": "r²SCAN+U+rVV10 (U = 1.7 eV on Mn), with Bader's analysis of the density", "program": "our DFT code", "known_error": "In our tests on over 100 crystals, our DFT code's and VASP's mean charges of an element differed by 0.01 e in the median, and by about 0.3 e at most, in perchlorates, where our DFT code's match a calculation with all the electrons."}, "notes": ["Sites are numbered by element in the order of the structure's list, and are given only where an element's atoms differ by 0.05 e or more.", "A Bader charge is not an oxidation state: in a salt it's usually smaller, and in an alloy it also counts how the atoms share the space.", "Our own script averages the atoms' charges, and gives any maximum of the density on a bond between two like atoms of a non-metal or metalloid to those atoms.", "The values leave out spin–orbit coupling.", "The remaining notes are on the crystal's structure and ground state.", "In our tests on five chlorides and bromides, the gap in r²SCAN with a U was up to 1.5 eV too narrow.", "r²SCAN+U+rVV10 can choose the wrong magnetic order, or give one to a crystal that really has none."], "values": {"mean_charges_e": {"Tl": 1.05, "Pb": 1.35, "Mn": 1.48, "Cl": -0.65}, "charges_of_unlike_sites_e": {"Cl1": -0.62, "Cl2": -0.69, "Cl3": -0.65}, "mean_basin_volumes_Å3": {"Tl": 24.2, "Pb": 24.0, "Mn": 11.5, "Cl": 31.8}}, "structure": {"cell": {"a": 6.262, "b": 8.3, "c": 6.582, "beta": 90.28}, "sites": [["Tl", "1a", 0, 0, 0], ["Pb", "2l", 0.5, 0.2609, 0.5], ["Mn", "1b", 0, 0.5, 0], ["Cl", "2m", 0.2477, 0, 0.6481], ["Cl", "2n", 0.2236, 0.5, 0.6781], ["Cl", "4o", 0.2338, 0.2746, 0.1408]], "relaxed_in": "r²SCAN+U+rVV10 (U = 1.7 eV on Mn)", "starting_structure": "a calculated one from the Alexandria database"}, "ground_state": {"method": "r²SCAN+U+rVV10", "program": "our DFT code", "energy_above_hull_meV_per_atom": 102, "magnetic_order": "antiferromagnetic"}, "run_times": {"this_property": ["Our DFT code, r²SCAN+U+rVV10 single point with Bader charges (24 atoms, 128 k-points, spin-polarised): 3.4 min on 16 vCPUs (Intel Xeon)."]}}